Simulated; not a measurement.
{"formula": "Zr12Zn3In", "space_group": "P4/mmm", "property": "plasma frequency and Fermi velocity", "method": {"name": "r²SCAN", "program": "The DFT code and BoltzTraP2 26.3.1", "known_error": "In our tests on 28 metals, its plasma frequencies missed the measured ones by 13% in the median and were mostly too high, most of all in the magnets Fe and FeSn, at 1.7 and 2.6 times the measured."}, "notes": ["BoltzTraP2 interpolated the bands from 2904 irreducible k-points. The sums over the Fermi surface are at 300 K, without spin–orbit coupling. The plasma frequency is Drude's, unscreened. All electrons are taken to have one mean free path λ, which isn't calculated. Correlations that make electrons heavier are left out."], "values": {"plasma_frequency_eV": 3.2, "rms_fermi_velocity_1e5_m_per_s": 3.13, "resistivity_times_mean_free_path_1e-16_ohm_m2": 16.1, "lowest_plasma_frequency_eV": 3.19, "highest_plasma_frequency_eV": 3.2, "resistivity_times_mean_free_path_along_best_axis_1e-16_ohm_m2": 15.7, "resistivity_times_mean_free_path_along_worst_axis_1e-16_ohm_m2": 17.0}, "structure": {"cell": {"a": 4.377, "c": 17.48}, "sites": [["Zr", "1a", 0, 0, 0], ["Zr", "1b", 0, 0, 0.5], ["Zr", "2g", 0, 0, 0.2463], ["Zr", "4i", 0, 0.5, 0.1234], ["Zr", "4i", 0, 0.5, 0.3697], ["Zn", "1c", 0.5, 0.5, 0], ["Zn", "2h", 0.5, 0.5, 0.2463], ["In", "1d", 0.5, 0.5, 0.5]], "relaxed_in": "r²SCAN", "starting_structure": "a calculated one from the Alexandria database"}, "ground_state": {"method": "r²SCAN", "program": "dft", "energy_above_hull_meV_per_atom": 28, "magnetic_order": "none"}, "notes_on_the_results": {"notes": ["The plasma frequency is 3.20 eV in the ab plane and 3.19 along c, with a root mean square of 3.20. On their own k-mesh, these sums have 0.84 states per eV and atom at the Fermi level.", "The resistivity times λ is 15.7 × 10⁻¹⁶ Ω m² in the ab plane and 17.0 along c, with a harmonic mean of 16.1."]}, "run_times": {"this_property": ["r²SCAN single point with band energies, 13 runs (16 atoms, 243 k-points): from 13 s (bands at 40 k-points) to 77 s (bands at 1,088 k-points) on 16 vCPUs (AMD EPYC), summing to 8.9 min.", "BoltzTraP2, band interpolation and Boltzmann transport, 6 runs (16 atoms): from 3 s (14 bands, 84 irreducible k-points) to 59 s (14 bands, 2,904 irreducible k-points) on 4 vCPUs, summing to 83 s.", "Together these used 2.5 vCPU-hours."]}}